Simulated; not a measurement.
{"formula": "H4B2O4", "space_group": "P2_1/c", "property": "relaxed structure and ground state", "method": {"name": "BLYP", "program": "dft", "in_general": "The crystal is relaxed with density functional theory in a plane-wave PAW code, using BLYP, a GGA functional, with spin. DFT starts from a learned potential's guess (PET-MAD or PET-OMat) where that lies near the starting structure, and from the starting structure too where the guess goes far. A few collinear magnetic orders are tried wherever a moment survives, and the relaxation keeps the starting symmetry unless such an order lowers it. All this is at 0 K, for perfectly ordered crystals, without zero-point energy, spin–orbit coupling, a Hubbard U or long-range dispersion forces."}, "notes": ["Its formula, as written here, counts as 2 formula units."], "caution": "Some of these results are doubtful; see the notes after them.", "structure": {"cell": {"a": 17.345, "b": 7.766, "c": 16.175, "beta": 153.5}, "sites": [["H", "4e", 0.0627, 0.2042, 0.0627], ["H", "4e", 0.2042, 0.5627, 0.7042], ["H", "4e", 0.336, 0.6174, 0.336], ["H", "4e", 0.3826, 0.164, 0.8826], ["B", "4e", 0.0816, 0.5758, 0.0816], ["B", "4e", 0.4242, 0.0816, 0.4242], ["O", "4e", 0.0564, 0.7483, 0.5564], ["O", "4e", 0.2483, 0.0564, 0.2483], ["O", "4e", 0.2508, 0.522, 0.2508], ["O", "4e", 0.478, 0.2492, 0.978]], "relaxed_in": "BLYP", "starting_structure": "a measured one from the Crystallography Open Database", "before_relaxation": {"space_group": "P2_1/c", "cell": {"a": 7.409, "b": 7.666, "c": 7.042, "beta": 116.04}, "sites": [["H", "4e", 0.048, 0.211, 0.042], ["H", "4e", 0.208, 0.546, 0.708], ["H", "4e", 0.328, 0.605, 0.334], ["H", "4e", 0.392, 0.176, 0.901], ["B", "4e", 0.08, 0.5763, 0.0839], ["B", "4e", 0.4235, 0.0816, 0.4243], ["O", "4e", 0.0537, 0.7468, 0.5591], ["O", "4e", 0.2462, 0.0551, 0.2479], ["O", "4e", 0.2498, 0.5226, 0.2543], ["O", "4e", 0.4758, 0.2485, 0.9797]]}}, "values": {"volume_Å3_per_atom": 24.3, "density_g_per_cm3": 0.61, "formation_energy_eV_per_atom": -1.408, "band_gap_eV": 5.07, "least_direct_gap_eV": 5.09, "magnetic_order": "none"}, "measured": ["The calculation began from the structure of COD 7050579 (Baber et al., New Journal of Chemistry, 2003, doi:10.1039/b302496m)."], "notes_on_the_results": {"notes": ["Relaxed H₄B₂O₄ (its formula unit is taken as H₂BO₂): space group P2_1/c, 40 atoms in the primitive cell, 24.30 Å³ per atom, 0.61 g/cm³", "Neighbours: H1, H2, H3 and H4 have 1 O at 0.99 Å, and face 1 O at 1.77 to 1.84 Å (O–H···O 162 to 167°). B1 and B2 have 2 O at 1.38 Å (116° apart) and 1 B at 1.73 Å. O1, O2, O3 and O4 have 1 H at 0.99 Å and 1 B at 1.38 Å.", "The strongest bonds, judged by their lengths, form separate H₄B₂O₄ groups, and the shortest contact between those is H–O at 1.77 Å. Between atoms other than H it is O–O at 2.75 Å.", "DFT ends in this structure from the starting structure.", "Formation energy: −1.408 eV per atom, from H₂ molecules, α-rhombohedral B (space group R-3m) and O₂ molecules.", "Magnetism: no moments survive from a start with parallel spins.", "Band gap (BLYP): 5.07 eV, indirect, from a point near k = (0.17, 0, 0.1) to Γ. At their nearest, the two edges' k-points lie 0.22 Å⁻¹ apart. The least direct gap is 5.09 eV, at Γ. Here k is in the reciprocal axes of the conventional cell."], "on_the_method": {"caveats": ["Its layers, chains or molecules are all but unbound in this functional, so its volume probably depends on where the relaxation stopped."]}}, "run_times": {"this_calculation": ["The learned potential PET-MAD, first guess at the structure, which DFT may not use (40 atoms): 18 s on 4 vCPUs (AMD EPYC).", "BLYP single point, 2 runs (40 atoms, 36 k-points, spin-polarised): 6 to 10 s each on 16 vCPUs.", "BLYP relaxation, unconverged (40 atoms, 36 k-points, 30 steps): 28 s on 16 vCPUs (AMD EPYC).", "BLYP relaxation, 7 runs (40 atoms): from 4 s (12 k-points, 2 steps) to 28 s (16 k-points, 21 steps) on 16 vCPUs, summing to 1.7 min.", "BLYP single point with band energies, 2 runs (40 atoms, 12 k-points, cell with vacuum): 7 s (bands at 24 k-points) and 9 s (bands at 41 k-points) on 16 vCPUs (AMD EPYC).", "Together these used 45 vCPU-minutes."]}}